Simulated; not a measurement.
{"formula": "Ba2Sr2Ga3", "space_group": "C2/m", "property": "optical response and colour of a metal", "method": {"name": "r²SCAN", "program": "dft", "known_error": "In our tests on 21 metals, its reflectance near 633 nm missed the measured one by 4 percentage points in the median, but by 19 to 28 in copper, TiN and AuAl₂, and in an earlier test by 38 in VN."}, "notes": ["The spectrum is that of independent particles, without local fields or spin–orbit coupling. The free electrons' damping isn't calculated, but taken as 0.1 eV. The transitions between bands are smeared by 0.1 eV, and their lifetimes, which would smooth peaks and dips, are left out.", "A reflectance is a flat surface's at normal incidence, and the colour is that of its mirror reflection in daylight. They and ε are means over polarisations. The film is free-standing and has that mean ε, and the sunlight is AM1.5G. The sphere is far smaller than the wavelength, and a value for a range is a mean over photon energy.", "The lowest plasmon is taken as the first energy at which ε₁ rises through zero with an ε₂ under 2, or under 5 if that zero is sharp. The strongest peak of energy loss can lie far higher. Over 8 eV ε₁ often grazes zero, so the plasmon can be many eV wide, and another zero could have counted. Its energy hasn't been tested against measurement."], "structure": {"cell": {"a": 15.145, "b": 4.168, "c": 9.031, "beta": 117.33}, "sites": [["Ba", "4i", 0.3943, 0, 0.2012], ["Sr", "4i", 0.3366, 0, 0.7126], ["Ga", "2a", 0, 0, 0], ["Ga", "4i", 0.0802, 0, 0.4791]], "relaxed_in": "r²SCAN", "starting_structure": "a calculated one from the Alexandria database"}, "values": {"unscreened_plasma_energy_of_free_electrons_eV": 2.88, "least_unscreened_plasma_energy_over_polarisations_eV": 1.65, "polarisation_of_plasmon_and_onset": "in the direction in which the crystal conducts best", "lowest_plasmon_eV": 9.57, "interband_onset_eV": null, "reflectance_percent": {"450 nm": 50, "550 nm": 56, "633 nm": 57, "650 nm": 57}, "permittivity_at_633_nm": {"ε1": -5.3, "ε2": 13}, "interband_ε2": {"0.5 eV": 43, "0.75 eV": 39, "1 eV": 28, "1.25 eV": 20, "1.5 eV": 20, "2 eV": 12, "3 eV": 6.3, "5 eV": 3.5}, "plasmonic_quality_−ε1/ε2_at_633_nm": 0.41, "colour_CIELAB": {"L*": 79, "a*": -1, "b*": 5, "C*": 5}, "sunlight_absorbed_by_an_opaque_piece_percent": 42, "daylight_through_a_10_nm_film_percent": 37, "width_of_hyperbolic_range_eV": 0.0, "absorption_of_a_small_sphere_in_water_um2_per_um3": {"400 to 700 nm": 32, "700 to 1350 nm": 6.7}, "mean_interband_ε2_from_800_to_2500_nm": 30}, "ground_state": {"method": "r²SCAN", "program": "dft", "energy_above_hull_meV_per_atom": 90, "magnetic_order": "none"}, "notes_on_the_results": {"notes": ["The free electrons' plasma energy is 2.88 eV (4.0 along b, 2.4 at 8° from c and 1.6 nearly perpendicular to the bc plane). The plasmon is given for light polarised in the direction in which the crystal conducts best. With the transitions between bands, the lowest plasmon lies at 9.57 eV, where that polarisation's ε₁ rises through zero and ε₂, with the free electrons' part, is 0.49.", "Up to 8 eV, the mean ε₂ of the transitions between bands has a local peak of 47 at 0.6 eV. For light polarised in the direction in which the crystal conducts best, the ε₂ of the transitions between bands is already over 1 at 0.3 eV, the lowest energy that is looked at, so no onset is given. A clear window, in which it stays under 1 just above the plasmon, is looked for only where the plasmon lies under 5 eV.", "At 633 nm, depending on the polarisation, the reflectance runs from 53 to 59%, a contrast of 6 points.", "The absorption of a small sphere of it in water has no strong, clear peak between 0.5 and 5 eV, but rises to 93 μm² per μm³ by 5 eV. The sphere's plasmon needs ε₁ near −3.5 and a small ε₂.", "From 0.3 eV, the lowest energy that is looked at, to 1.52 eV, ε₁ is negative for one polarisation and positive for another, and that is the widest of several such stretches. But to count as hyperbolic it has to be larger in size than ε₂ in both, and no such range is 0.05 eV wide. Within that stretch it comes nearest at 0.46 eV, where ε is −38 + 47i along b and 28 + 34i at 44° from a."]}, "run_times": {"this_property": ["r²SCAN single point with independent-particle optics (7 atoms, 240 k-points, 129 bands, k·p interpolation between the k-points): 2.2 min on 4 vCPUs (Intel Xeon)."]}}